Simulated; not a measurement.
{"formula": "Zr", "space_group": "P6_3/mmc", "property": "the elastic constants, and the bulk, shear and Young's moduli", "method": {"name": "small strains, starting from the crystal as relaxed in MS2", "program": "VASP 6.6.1", "run_in": "MS2", "as_run": ["VASP strained the relaxed crystal, in MS2."], "in_general": "The cell is strained slightly along each independent direction, its atoms are relaxed, and the elastic constants are read from the stresses, in the ground state's own method and magnetic order. The moduli are Hill's means for a dense polycrystal at 0 K. They say how a perfect crystal gives at first, and nothing of when it yields or breaks. Our DFT code, VASP or ABINIT gives the forces and stresses, and our own scripts fit the constants to them. Outside our DFT code they also relax the atoms, and they correct VASP's stress for its cutoff."}, "notes": ["VASP strained the relaxed crystal, in MS2."], "structure": {"cell": {"a": 3.229, "c": 5.144}, "sites": [["Zr", "2c", "1/3", "2/3", 0.25]], "relaxed_in": "MS2", "starting_structure": "a measured one from the Crystallography Open Database"}, "values": {"bulk_modulus_in_GPa": 97, "shear_modulus_in_GPa": 43, "Young's_modulus_in_GPa": 113}, "notes_on_the_results": {"notes": ["Elastic constants in GPa (atoms relaxed under strains of about 2%, x along a and y in the plane of a and b): C₁₁ = 158, C₁₂ = 60.8, C₁₃ = 64.9, C₃₃ = 175, C₄₄ = 34.9.", "A polycrystal, by Hill's mean: bulk modulus 96.8 GPa, shear modulus 43.1 GPa, Young's modulus 113 GPa, Poisson's ratio 0.31."]}, "run_times": {"this_calculation": ["The learned potential PET-OMat, finite-difference Hessian to precondition DFT's relaxation, 4 runs (2 atoms): 1 to 11 s each on 4 vCPUs (Intel Xeon), summing to 23 s.", "VASP, MS2 relaxation in a fixed cell for the elastic constants, 2 runs (2 atoms, 10,000 k-points, 1 step): 57 to 64 s each on 16 vCPUs (AMD EPYC).", "VASP, MS2 relaxation in a fixed cell for the elastic constants, 2 runs (2 atoms, 10,000 k-points, 3 steps): 8.8 to 10 min each on 32 vCPUs.", "Together these used 11 vCPU-hours."]}}